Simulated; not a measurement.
{"series": "Core levels after adsorption of Si(nPr)Cl3 on hydroxylated amorphous oxides", "what_changes": "the oxide", "about": "These values are gathered from the members' own records, and the series may have further members that aren't given here. A pair of members is compared in the methods that have both. The methods disagree on it if two put it in opposite orders, each by more than any stated margin, and it's otherwise too close to tell if one is within that margin. Signs are counted likewise. A percentage is null where the mean size is within the margin. Agreement between methods doesn't show that they're right.", "quantities": [{"quantity": "Si 2p3/2 binding energy from the clean face's vacuum level, in eV", "methods_and_checks": ["Plane-wave PAW DFT in VASP 6.6.1, as the difference of total energies with and without a core hole, corrected on a surface for the hole's periodic images. Each functional takes the same structure, which r²SCAN+rVV10 in our DFT code relaxed, mostly from a learned potential's proposal. Each element's binding energies are tied to one measured line, so the functionals' agreement on their size shows little, and it's their changes between members that test them. The runs have a frozen core, and on our test molecules r²SCAN's 2p shifts of Al, Si, P and S were on average 6 to 7% larger than all-electron PySCF's, by up to 0.6 eV, and some metals' were off by as large a share or more. A small shift whose initial- and final-state parts nearly cancel can be off by a larger one. A member with unlike atoms of an element gives the sort that its note names. Unless the quantity names an element, that atom can be of another element from one member to the next, as the one that binds comes first. Outside metals each face has its own zero, its vacuum level, so a change of binding energy between faces includes that of their potentials, and spectra wouldn't show it as it stands. Members can differ in their site and coverage, and their own records have the known errors."], "members": [{"member": "amorphous Al₂O₃ with 7.2 OH per nm²", "note": "2p3/2 of Si in Si(nPr)Cl3, bonded to C and 3 Cl, and to O of the surface; its sort is unchecked against measurements", "r²SCAN": 107.99, "HSE06": 108.09, "PBEsol": 107.77}, {"member": "amorphous SiO₂ with 4.1 OH per nm²", "note": "2p3/2 of Si in Si(nPr)Cl3 (which has no bond to the surface), bonded to C and 3 Cl; its sort is unchecked against measurements", "r²SCAN": 108.54, "HSE06": 108.61, "PBEsol": 108.35}], "agreement": {"margin": 0.1, "all methods": {"on_each_member's_sign": {"agree": 2, "disagree": 0}, "on_each_pair's_order": {"agree": 1, "disagree": 0}}, "HSE06 against r²SCAN": {"on_each_member's_sign": {"agree": 2, "disagree": 0}, "on_each_pair's_order": {"agree": 1, "disagree": 0}, "mean_difference": 0.085, "mean_absolute_difference_as_percent_of_the_mean_size": 0.1, "mean_absolute_difference_in_changes_between_members_as_percent_of_their_mean_size": 5.5}, "PBEsol against r²SCAN": {"on_each_member's_sign": {"agree": 2, "disagree": 0}, "on_each_pair's_order": {"agree": 1, "disagree": 0}, "mean_difference": -0.205, "mean_absolute_difference_as_percent_of_the_mean_size": 0.2, "mean_absolute_difference_in_changes_between_members_as_percent_of_their_mean_size": 5.5}}}, {"quantity": "shift from free Si(nPr)Cl3's Si bonded to C and 3 Cl, in eV", "methods_and_checks": ["Plane-wave PAW DFT in VASP 6.6.1, as the difference of total energies with and without a core hole, corrected on a surface for the hole's periodic images. Each functional takes the same structure, which r²SCAN+rVV10 in our DFT code relaxed, mostly from a learned potential's proposal. Each element's binding energies are tied to one measured line, so the functionals' agreement on their size shows little, and it's their changes between members that test them. The runs have a frozen core, and on our test molecules r²SCAN's 2p shifts of Al, Si, P and S were on average 6 to 7% larger than all-electron PySCF's, by up to 0.6 eV, and some metals' were off by as large a share or more. A small shift whose initial- and final-state parts nearly cancel can be off by a larger one. A member with unlike atoms of an element gives the sort that its note names. Unless the quantity names an element, that atom can be of another element from one member to the next, as the one that binds comes first. Outside metals each face has its own zero, its vacuum level, so a change of binding energy between faces includes that of their potentials, and spectra wouldn't show it as it stands. Members can differ in their site and coverage, and their own records have the known errors."], "members": [{"member": "amorphous Al₂O₃ with 7.2 OH per nm²", "note": "2p3/2 of Si in Si(nPr)Cl3, bonded to C and 3 Cl, and to O of the surface; counted from free Si(nPr)Cl3's Si bonded to C and 3 Cl; its sort is unchecked against measurements", "r²SCAN": -0.91, "HSE06": -0.89, "PBEsol": -0.99}, {"member": "amorphous SiO₂ with 4.1 OH per nm²", "note": "2p3/2 of Si in Si(nPr)Cl3 (which has no bond to the surface), bonded to C and 3 Cl; counted from free Si(nPr)Cl3's Si bonded to C and 3 Cl; its sort is unchecked against measurements", "r²SCAN": -0.36, "HSE06": -0.37, "PBEsol": -0.4}], "agreement": {"margin": 0.1, "all methods": {"on_each_member's_sign": {"agree": 2, "disagree": 0}, "on_each_pair's_order": {"agree": 1, "disagree": 0}}, "HSE06 against r²SCAN": {"on_each_member's_sign": {"agree": 2, "disagree": 0}, "on_each_pair's_order": {"agree": 1, "disagree": 0}, "mean_difference": 0.005, "mean_absolute_difference_as_percent_of_the_mean_size": 2.4, "mean_absolute_difference_in_changes_between_members_as_percent_of_their_mean_size": 5.5}, "PBEsol against r²SCAN": {"on_each_member's_sign": {"agree": 2, "disagree": 0}, "on_each_pair's_order": {"agree": 1, "disagree": 0}, "mean_difference": -0.06, "mean_absolute_difference_as_percent_of_the_mean_size": 9.4, "mean_absolute_difference_in_changes_between_members_as_percent_of_their_mean_size": 7.3}}}, {"quantity": "Cl 2p3/2 binding energy from the clean face's vacuum level, in eV", "methods_and_checks": ["Plane-wave PAW DFT in VASP 6.6.1, as the difference of total energies with and without a core hole, corrected on a surface for the hole's periodic images. Each functional takes the same structure, which r²SCAN+rVV10 in our DFT code relaxed, mostly from a learned potential's proposal. Each element's binding energies are tied to one measured line, so the functionals' agreement on their size shows little, and it's their changes between members that test them. The runs have a frozen core, and on our test molecules r²SCAN's 2p shifts of Al, Si, P and S were on average 6 to 7% larger than all-electron PySCF's, by up to 0.6 eV, and some metals' were off by as large a share or more. A small shift whose initial- and final-state parts nearly cancel can be off by a larger one. A member with unlike atoms of an element gives the sort that its note names. Unless the quantity names an element, that atom can be of another element from one member to the next, as the one that binds comes first. Outside metals each face has its own zero, its vacuum level, so a change of binding energy between faces includes that of their potentials, and spectra wouldn't show it as it stands. Members can differ in their site and coverage, and their own records have the known errors."], "members": [{"member": "amorphous Al₂O₃ with 7.2 OH per nm²", "note": "2p3/2 of Cl in Si(nPr)Cl3, bonded to Si; the mean of 2 at 203.54 and 1 at 204.89 in r²SCAN; its sort is unchecked against measurements", "r²SCAN": 203.99, "HSE06": 203.96, "PBEsol": 203.97}, {"member": "amorphous SiO₂ with 4.1 OH per nm²", "note": "2p3/2 of Cl in Si(nPr)Cl3 (which has no bond to the surface), bonded to Si; its sort is unchecked against measurements", "r²SCAN": 205.91, "HSE06": 205.9, "PBEsol": 205.85}], "agreement": {"margin": 0.1, "all methods": {"on_each_member's_sign": {"agree": 2, "disagree": 0}, "on_each_pair's_order": {"agree": 1, "disagree": 0}}, "HSE06 against r²SCAN": {"on_each_member's_sign": {"agree": 2, "disagree": 0}, "on_each_pair's_order": {"agree": 1, "disagree": 0}, "mean_difference": -0.02, "mean_absolute_difference_as_percent_of_the_mean_size": 0.0, "mean_absolute_difference_in_changes_between_members_as_percent_of_their_mean_size": 1.0}, "PBEsol against r²SCAN": {"on_each_member's_sign": {"agree": 2, "disagree": 0}, "on_each_pair's_order": {"agree": 1, "disagree": 0}, "mean_difference": -0.04, "mean_absolute_difference_as_percent_of_the_mean_size": 0.0, "mean_absolute_difference_in_changes_between_members_as_percent_of_their_mean_size": 2.1}}}, {"quantity": "shift from free Si(nPr)Cl3's Cl bonded to Si, in eV", "methods_and_checks": ["Plane-wave PAW DFT in VASP 6.6.1, as the difference of total energies with and without a core hole, corrected on a surface for the hole's periodic images. Each functional takes the same structure, which r²SCAN+rVV10 in our DFT code relaxed, mostly from a learned potential's proposal. Each element's binding energies are tied to one measured line, so the functionals' agreement on their size shows little, and it's their changes between members that test them. The runs have a frozen core, and on our test molecules r²SCAN's 2p shifts of Al, Si, P and S were on average 6 to 7% larger than all-electron PySCF's, by up to 0.6 eV, and some metals' were off by as large a share or more. A small shift whose initial- and final-state parts nearly cancel can be off by a larger one. A member with unlike atoms of an element gives the sort that its note names. Unless the quantity names an element, that atom can be of another element from one member to the next, as the one that binds comes first. Outside metals each face has its own zero, its vacuum level, so a change of binding energy between faces includes that of their potentials, and spectra wouldn't show it as it stands. Members can differ in their site and coverage, and their own records have the known errors."], "members": [{"member": "amorphous Al₂O₃ with 7.2 OH per nm²", "note": "2p3/2 of Cl in Si(nPr)Cl3, bonded to Si; the mean of 2 at -2.61 and 1 at -1.26 in r²SCAN; counted from free Si(nPr)Cl3's Cl bonded to Si; its sort is unchecked against measurements", "r²SCAN": -2.16, "HSE06": -2.18, "PBEsol": -2.16}, {"member": "amorphous SiO₂ with 4.1 OH per nm²", "note": "2p3/2 of Cl in Si(nPr)Cl3 (which has no bond to the surface), bonded to Si; counted from free Si(nPr)Cl3's Cl bonded to Si; its sort is unchecked against measurements", "r²SCAN": -0.24, "HSE06": -0.25, "PBEsol": -0.28}], "agreement": {"margin": 0.1, "all methods": {"on_each_member's_sign": {"agree": 2, "disagree": 0}, "on_each_pair's_order": {"agree": 1, "disagree": 0}}, "HSE06 against r²SCAN": {"on_each_member's_sign": {"agree": 2, "disagree": 0}, "on_each_pair's_order": {"agree": 1, "disagree": 0}, "mean_difference": -0.015, "mean_absolute_difference_as_percent_of_the_mean_size": 1.3, "mean_absolute_difference_in_changes_between_members_as_percent_of_their_mean_size": 0.5}, "PBEsol against r²SCAN": {"on_each_member's_sign": {"agree": 2, "disagree": 0}, "on_each_pair's_order": {"agree": 1, "disagree": 0}, "mean_difference": -0.02, "mean_absolute_difference_as_percent_of_the_mean_size": 1.7, "mean_absolute_difference_in_changes_between_members_as_percent_of_their_mean_size": 2.1}}}, {"quantity": "C 1s binding energy from the clean face's vacuum level, in eV", "methods_and_checks": ["Plane-wave PAW DFT in VASP 6.6.1, as the difference of total energies with and without a core hole, corrected on a surface for the hole's periodic images. Each functional takes the same structure, which r²SCAN+rVV10 in our DFT code relaxed, mostly from a learned potential's proposal. Each element's binding energies are tied to one measured line, so the functionals' agreement on their size shows little, and it's their changes between members that test them. The runs have a frozen core, and on our test molecules r²SCAN's 2p shifts of Al, Si, P and S were on average 6 to 7% larger than all-electron PySCF's, by up to 0.6 eV, and some metals' were off by as large a share or more. A small shift whose initial- and final-state parts nearly cancel can be off by a larger one. A member with unlike atoms of an element gives the sort that its note names. Unless the quantity names an element, that atom can be of another element from one member to the next, as the one that binds comes first. Outside metals each face has its own zero, its vacuum level, so a change of binding energy between faces includes that of their potentials, and spectra wouldn't show it as it stands. Members can differ in their site and coverage, and their own records have the known errors."], "members": [{"member": "amorphous Al₂O₃ with 7.2 OH per nm²", "note": "1s of C in Si(nPr)Cl3, bonded to 2 H, C and Si; its sort is unchecked against measurements", "r²SCAN": 289.28, "HSE06": 289.34, "PBEsol": 289.33}, {"member": "amorphous SiO₂ with 4.1 OH per nm²", "note": "1s of C in Si(nPr)Cl3 (which has no bond to the surface), bonded to 2 H, C and Si; its sort is unchecked against measurements", "r²SCAN": 289.83, "HSE06": 289.88, "PBEsol": 289.87}], "agreement": {"margin": 0.1, "all methods": {"on_each_member's_sign": {"agree": 2, "disagree": 0}, "on_each_pair's_order": {"agree": 1, "disagree": 0}}, "HSE06 against r²SCAN": {"on_each_member's_sign": {"agree": 2, "disagree": 0}, "on_each_pair's_order": {"agree": 1, "disagree": 0}, "mean_difference": 0.055, "mean_absolute_difference_as_percent_of_the_mean_size": 0.0, "mean_absolute_difference_in_changes_between_members_as_percent_of_their_mean_size": 1.8}, "PBEsol against r²SCAN": {"on_each_member's_sign": {"agree": 2, "disagree": 0}, "on_each_pair's_order": {"agree": 1, "disagree": 0}, "mean_difference": 0.045, "mean_absolute_difference_as_percent_of_the_mean_size": 0.0, "mean_absolute_difference_in_changes_between_members_as_percent_of_their_mean_size": 1.8}}}, {"quantity": "shift from free Si(nPr)Cl3's C bonded to 2 H, C and Si, in eV", "methods_and_checks": ["Plane-wave PAW DFT in VASP 6.6.1, as the difference of total energies with and without a core hole, corrected on a surface for the hole's periodic images. Each functional takes the same structure, which r²SCAN+rVV10 in our DFT code relaxed, mostly from a learned potential's proposal. Each element's binding energies are tied to one measured line, so the functionals' agreement on their size shows little, and it's their changes between members that test them. The runs have a frozen core, and on our test molecules r²SCAN's 2p shifts of Al, Si, P and S were on average 6 to 7% larger than all-electron PySCF's, by up to 0.6 eV, and some metals' were off by as large a share or more. A small shift whose initial- and final-state parts nearly cancel can be off by a larger one. A member with unlike atoms of an element gives the sort that its note names. Unless the quantity names an element, that atom can be of another element from one member to the next, as the one that binds comes first. Outside metals each face has its own zero, its vacuum level, so a change of binding energy between faces includes that of their potentials, and spectra wouldn't show it as it stands. Members can differ in their site and coverage, and their own records have the known errors."], "members": [{"member": "amorphous Al₂O₃ with 7.2 OH per nm²", "note": "1s of C in Si(nPr)Cl3, bonded to 2 H, C and Si; counted from free Si(nPr)Cl3's C bonded to 2 H, C and Si; its sort is unchecked against measurements", "r²SCAN": -1.33, "HSE06": -1.32, "PBEsol": -1.36}, {"member": "amorphous SiO₂ with 4.1 OH per nm²", "note": "1s of C in Si(nPr)Cl3 (which has no bond to the surface), bonded to 2 H, C and Si; counted from free Si(nPr)Cl3's C bonded to 2 H, C and Si; its sort is unchecked against measurements", "r²SCAN": -0.78, "HSE06": -0.79, "PBEsol": -0.83}], "agreement": {"margin": 0.1, "all methods": {"on_each_member's_sign": {"agree": 2, "disagree": 0}, "on_each_pair's_order": {"agree": 1, "disagree": 0}}, "HSE06 against r²SCAN": {"on_each_member's_sign": {"agree": 2, "disagree": 0}, "on_each_pair's_order": {"agree": 1, "disagree": 0}, "mean_difference": 0.0, "mean_absolute_difference_as_percent_of_the_mean_size": 0.9, "mean_absolute_difference_in_changes_between_members_as_percent_of_their_mean_size": 3.6}, "PBEsol against r²SCAN": {"on_each_member's_sign": {"agree": 2, "disagree": 0}, "on_each_pair's_order": {"agree": 1, "disagree": 0}, "mean_difference": -0.04, "mean_absolute_difference_as_percent_of_the_mean_size": 3.8, "mean_absolute_difference_in_changes_between_members_as_percent_of_their_mean_size": 3.6}}}, {"quantity": "shift from free Si(nPr)Cl3's C bonded to 2 H and 2 C, in eV", "methods_and_checks": ["Plane-wave PAW DFT in VASP 6.6.1, as the difference of total energies with and without a core hole, corrected on a surface for the hole's periodic images. Each functional takes the same structure, which r²SCAN+rVV10 in our DFT code relaxed, mostly from a learned potential's proposal. Each element's binding energies are tied to one measured line, so the functionals' agreement on their size shows little, and it's their changes between members that test them. The runs have a frozen core, and on our test molecules r²SCAN's 2p shifts of Al, Si, P and S were on average 6 to 7% larger than all-electron PySCF's, by up to 0.6 eV, and some metals' were off by as large a share or more. A small shift whose initial- and final-state parts nearly cancel can be off by a larger one. A member with unlike atoms of an element gives the sort that its note names. Unless the quantity names an element, that atom can be of another element from one member to the next, as the one that binds comes first. Outside metals each face has its own zero, its vacuum level, so a change of binding energy between faces includes that of their potentials, and spectra wouldn't show it as it stands. Members can differ in their site and coverage, and their own records have the known errors."], "members": [{"member": "amorphous Al₂O₃ with 7.2 OH per nm²", "note": "1s of C in Si(nPr)Cl3, bonded to 2 H and 2 C; counted from free Si(nPr)Cl3's C bonded to 2 H and 2 C; its sort is unchecked against measurements", "r²SCAN": -1.01, "HSE06": -1.0, "PBEsol": -1.05}, {"member": "amorphous SiO₂ with 4.1 OH per nm²", "note": "1s of C in Si(nPr)Cl3 (which has no bond to the surface), bonded to 2 H and 2 C; counted from free Si(nPr)Cl3's C bonded to 2 H and 2 C; its sort is unchecked against measurements", "r²SCAN": -0.83, "HSE06": -0.84, "PBEsol": -0.89}], "agreement": {"margin": 0.1, "all methods": {"on_each_member's_sign": {"agree": 2, "disagree": 0}, "on_each_pair's_order": {"agree": 1, "disagree": 0}}, "HSE06 against r²SCAN": {"on_each_member's_sign": {"agree": 2, "disagree": 0}, "on_each_pair's_order": {"agree": 1, "disagree": 0}, "mean_difference": 0.0, "mean_absolute_difference_as_percent_of_the_mean_size": 1.1, "mean_absolute_difference_in_changes_between_members_as_percent_of_their_mean_size": 11.1}, "PBEsol against r²SCAN": {"on_each_member's_sign": {"agree": 2, "disagree": 0}, "on_each_pair's_order": {"agree": 1, "disagree": 0}, "mean_difference": -0.05, "mean_absolute_difference_as_percent_of_the_mean_size": 5.4, "mean_absolute_difference_in_changes_between_members_as_percent_of_their_mean_size": 11.1}}}, {"quantity": "shift from free Si(nPr)Cl3's C bonded to 3 H and C, in eV", "methods_and_checks": ["Plane-wave PAW DFT in VASP 6.6.1, as the difference of total energies with and without a core hole, corrected on a surface for the hole's periodic images. Each functional takes the same structure, which r²SCAN+rVV10 in our DFT code relaxed, mostly from a learned potential's proposal. Each element's binding energies are tied to one measured line, so the functionals' agreement on their size shows little, and it's their changes between members that test them. The runs have a frozen core, and on our test molecules r²SCAN's 2p shifts of Al, Si, P and S were on average 6 to 7% larger than all-electron PySCF's, by up to 0.6 eV, and some metals' were off by as large a share or more. A small shift whose initial- and final-state parts nearly cancel can be off by a larger one. A member with unlike atoms of an element gives the sort that its note names. Unless the quantity names an element, that atom can be of another element from one member to the next, as the one that binds comes first. Outside metals each face has its own zero, its vacuum level, so a change of binding energy between faces includes that of their potentials, and spectra wouldn't show it as it stands. Members can differ in their site and coverage, and their own records have the known errors."], "members": [{"member": "amorphous Al₂O₃ with 7.2 OH per nm²", "note": "1s of C in Si(nPr)Cl3, bonded to 3 H and C; counted from free Si(nPr)Cl3's C bonded to 3 H and C; its sort is unchecked against measurements", "r²SCAN": -1.01, "HSE06": -1.01, "PBEsol": -1.06}, {"member": "amorphous SiO₂ with 4.1 OH per nm²", "note": "1s of C in Si(nPr)Cl3 (which has no bond to the surface), bonded to 3 H and C; counted from free Si(nPr)Cl3's C bonded to 3 H and C; its sort is unchecked against measurements", "r²SCAN": -1.3, "HSE06": -1.3, "PBEsol": -1.36}], "agreement": {"margin": 0.1, "all methods": {"on_each_member's_sign": {"agree": 2, "disagree": 0}, "on_each_pair's_order": {"agree": 1, "disagree": 0}}, "HSE06 against r²SCAN": {"on_each_member's_sign": {"agree": 2, "disagree": 0}, "on_each_pair's_order": {"agree": 1, "disagree": 0}, "mean_difference": 0.0, "mean_absolute_difference_as_percent_of_the_mean_size": 0.0, "mean_absolute_difference_in_changes_between_members_as_percent_of_their_mean_size": 0.0}, "PBEsol against r²SCAN": {"on_each_member's_sign": {"agree": 2, "disagree": 0}, "on_each_pair's_order": {"agree": 1, "disagree": 0}, "mean_difference": -0.055, "mean_absolute_difference_as_percent_of_the_mean_size": 4.8, "mean_absolute_difference_in_changes_between_members_as_percent_of_their_mean_size": 3.4}}}]}